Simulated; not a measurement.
{"formula": "BiCuO2", "space_group": "P2_1/m", "property": "large polarons", "method": {"name": "r²SCAN+rVV10, by Fröhlich's model and Feynman's solution of it, from the band masses, the Born charges and the vibrations at Γ, with the response to a field in r²SCAN", "program": "dft", "known_error": "In our tests on six simple semiconductors and halides, the electrons' coupling lay within 20% of the value that follows from measurements in five (listed by Devreese, arXiv:cond-mat/0004497) and was half of it in CuCl (whose measured phonon we took from memory), and holes, edges of d or f bands and compounds of Pb, Bi or Po weren't tested."}, "notes": ["Spin–orbit coupling is left out. Where an edge is made of the levels of Bi, other than s levels, it can change that carrier's mass severalfold, and the other values change with the mass.", "Masses are in electron masses, at the polar phonons' energy from each band edge, and α is the Fröhlich coupling. The model leaves out short-range forces, which can trap a carrier whatever its α.", "Here k is in the reciprocal vectors of the cell that is given.", "The remaining notes are on the crystal's structure and ground state.", "r²SCAN binds monovalent Cu in oxides too weakly against divalent Cu and the metal, by about 0.1 eV for each Cu atom in our test against measurement. So it makes Cu₂O unstable against CuO and Cu, though the real one is stable.", "r²SCAN+rVV10 puts Cu's and Ag's filled d levels too high, so such a compound's gap is typically 0.8 to 1.5 eV too narrow, and can close."], "caution": "Some of these results are doubtful; see the notes after them.", "values": {"electron_frohlich_coupling": 1.37, "electron_polaron_binding_meV": 52, "electron_polaron_mass_m_e": 0.55, "hole_frohlich_coupling": 2.69, "hole_polaron_binding_meV": 104, "hole_polaron_mass_m_e": 2.9, "mean_longitudinal_polar_phonon_meV": 37}, "structure": {"cell": {"a": 6.019, "b": 3.559, "c": 6.624, "beta": 117.71}, "sites": [["Bi", "2e", 0.0864, 0.25, 0.2723], ["Cu", "2e", 0.4667, 0.25, 0.8393], ["O", "2e", 0.1248, 0.25, 0.6964], ["O", "2e", 0.7994, 0.25, 0.9205]], "relaxed_in": "r²SCAN+rVV10", "starting_structure": "a calculated one from the Materials Project"}, "ground_state": {"method": "r²SCAN+rVV10", "program": "dft", "energy_above_hull_meV_per_atom": 63, "magnetic_order": "none"}, "notes_on_the_results": {"notes": ["ε∞ is 6.65 and ε₀ is 25.4, and 1/ε∞ − 1/ε₀, as a mean over directions, is 0.105. The longitudinal polar modes that screen most lie between 14 and 69 meV. One mean stands for them only roughly.", "Electrons, at the zone-boundary point k = (0.5, 0, 0): the conductivity mass is 0.42, and α uses ⟨√m⟩² = 0.43. Summed over the polar modes, α is 1.37, and with a mean phonon of 37 meV the length √(ħ/2mω) is 15.4 Å. The polaron is bound by 52.0 meV, and its mass is 0.55.", "Holes, at a point near k = (0.5, 0.35, −0.5): the conductivity mass is 1.4, and α uses ⟨√m⟩² = 1.7. Summed over the polar modes, α is 2.69, and with a mean phonon of 37 meV the length √(ħ/2mω) is 7.8 Å. The polaron is bound by 104 meV, and its mass is 2.9. With the band's anisotropy, the coupling is taken to add to the polaron's mass as α = 3.27 would in a round band. By direction and band, the masses run from about 0.80 to 6.0 or more, so one mass stands for them only roughly.", "With so narrow a calculated gap, ε∞ and a light band's mass can be far off, and the polarons' values with them.", "The remaining notes are on the crystal's structure and ground state.", "Learned potentials relaxed some other structures of this formula and put them higher, and DFT didn't calculate them, so one may still be lower."]}, "run_times": {"this_property": ["r²SCAN+rVV10 finite-difference Γ-point phonons with their ground state (8 atoms, 180 k-points): 49 s on 16 vCPUs (AMD EPYC).", "r²SCAN DFPT permittivity and Born charges with their ground state (8 atoms, 180 k-points, further k-points of its own for the field's response): 20 s on 16 vCPUs (AMD EPYC).", "r²SCAN+rVV10 single point with band energies (8 atoms, 80 k-points, bands at 105 k-points): 21 s on 4 vCPUs (AMD EPYC).", "r²SCAN+rVV10 single point with band energies (8 atoms, 80 k-points, bands at 196 k-points): 8 s on 16 vCPUs (AMD EPYC).", "Together these used 22 vCPU-minutes."]}}